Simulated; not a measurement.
{"formula": "V3Fe4Ga", "space_group": "R-3m", "property": "relaxed structure and formation energy", "method": {"name": "r²SCAN", "program": "dft", "known_error": "On magnetic metals in our tests, it missed measured formation enthalpies by 0.08 eV per atom and volumes by 2% on average. Its competing phases and elements may have used any of our builds. Put on one zero, their energies agreed within 0.13 meV per atom in nine of ten, but about one magnetic run in fifty ended in another state."}, "notes": ["A learned potential took the relaxation's first steps, and DFT finished it. No distortion of lower symmetry was looked for, except any that an order of spins or orbitals brings, so the crystal may be unstable against one.", "The hull is built from a list of measured and predicted phases of these elements, in the same method. Most of those were relaxed by a learned potential and then loosely by DFT, which in a few left the potential's cell as it was.", "In our tests the cohesive energies of 22 transition metals missed by 0.4 eV per atom on average, and a compound carries its elements' errors in proportion.", "The states at the Fermi level are averaged over about 0.1 eV.", "A label such as V1 counts that element's sites, in the structure's order.", "The formation energy is relative to bcc V, ferromagnetic bcc Fe and α-Ga.", "Our list of phases has no other structure of this formula, so none was compared.", "r²SCAN puts the magnetic metals Cr, Fe and Co too low in energy beside many of their compounds, so one that has been made can seem unstable, most of all where that element is among its competing phases. In our tests, the formation energies of CoSb, Co₂P, Zr₂Co, HfCo₂, FeGe, FeSi and Cr₃Si lay about 0.1 to 0.2 eV per atom above measured ones, but those of Pt's alloys with Cr or Fe (CrPt₃, FePt, FePt₃ and Fe₃Pt) lay about as far below.", "r²SCAN can give a metal moments that are too large, or that the real one lacks, and can choose the wrong order."], "structure": {"cell": {"a": 4.126, "c": 20.44}, "sites": [["V", "3a", 0, 0, 0], ["V", "6c", 0, 0, 0.2457], ["Fe", "6c", 0, 0, 0.12], ["Fe", "6c", 0, 0, 0.3728], ["Ga", "3b", 0, 0, 0.5]], "relaxed_in": "r²SCAN", "before_relaxation": {"source": "a calculated one from the Alexandria database", "space_group": "R-3m", "cell": {"a": 4.053, "c": 19.865}, "sites": [["V", "3a", 0, 0, 0], ["V", "6c", 0, 0, 0.2479], ["Fe", "6c", 0, 0, 0.1214], ["Fe", "6c", 0, 0, 0.3719], ["Ga", "3b", 0, 0, 0.5]]}}, "values": {"formation_energy_eV_per_atom": -0.104, "energy_above_hull_meV_per_atom": 69, "cohesive_energy_eV_per_atom": 4.54, "band_gap_eV": 0.0, "states_at_fermi_level_per_eV_per_atom": 0.85, "unenhanced_sommerfeld_coefficient_mJ_per_K2_per_mol_of_atoms": 1.99, "density_g_per_cm3": 7.37, "volume_Å3_per_atom": 12.56, "magnetic_order": "ferrimagnetic", "kind_of_order_is_decided_in_this_method": true, "net_moment_μB_per_formula_unit": 4.89, "dimensions_of_bonding": 3, "is_polar": false, "nearest_neighbours_Å": {"V–Fe": 2.45, "Fe–Ga": 2.57}, "neighbours": {"V1": "8 Fe (2 at 2.45 and 6 at 2.52 Å) and 6 V at 2.98 Å", "V2": "8 Fe at 2.47 to 2.60 Å, 3 Ga at 2.88 Å and 3 V at 2.98 Å", "Fe1": "5 V (1 at 2.45, 3 at 2.47 and 1 at 2.57 Å), 3 Ga at 2.57 Å and 3 Fe at 2.90 Å", "Fe2": "7 V (3 at 2.52, 3 at 2.58 and 1 at 2.60 Å), 1 Ga at 2.60 Å and 6 Fe (3 at 2.88 and 3 at 2.90 Å)", "Ga": "8 Fe (6 at 2.57 and 2 at 2.60 Å) and 6 V at 2.88 Å"}, "lowest_mixture_of_other_formulas": [{"formula": "VFe3", "space_group": "Immm", "share_of_atoms": 0.667, "formation_energy_eV_per_atom": -0.115, "structure_is_from": "our own calculations"}, {"formula": "V3Ga", "space_group": "Fm-3m", "share_of_atoms": 0.167, "formation_energy_eV_per_atom": -0.278, "structure_is_from": "our own calculations"}, {"formula": "VGa", "space_group": "P4/mmm", "share_of_atoms": 0.167, "formation_energy_eV_per_atom": -0.301, "structure_is_by_analogy": true}], "energy_above_that_mixture_meV_per_atom": 69}, "notes_on_the_results": {"notes": ["The relaxed crystal is itself among the listed phases, one from Alexandria."]}, "run_times": {"relaxation_and_ground_state": ["The learned potential PET-OMat, first guess at the structure, which DFT may not use (8 atoms): 7 s on 4 vCPUs (Intel Xeon).", "r²SCAN single point, 2 runs (8 atoms, spin-polarised): 19 s (108 k-points) and 56 s (500 k-points, light settings) on 4 vCPUs (AMD EPYC).", "r²SCAN relaxation, 2 runs (spin-polarised, 7 steps): 13 s (8 atoms, 500 k-points) and 19 s (16 atoms, 200 k-points) on 16 vCPUs (AMD EPYC).", "r²SCAN single point, 39 runs (8 atoms): from 9 s (500 k-points, light settings) to 48 s (500 k-points, spin-polarised, light settings) on 4 vCPUs (AMD EPYC), summing to 15 min.", "r²SCAN single point, 19 runs (16 atoms, spin-polarised): from 8 s (256 k-points, light settings) to 32 s (490 k-points) on 16 vCPUs (AMD EPYC), summing to 4.5 min.", "r²SCAN single point with band energies (8 atoms, 864 k-points, bands at 213 k-points, spin-polarised): 17 s on 16 vCPUs (AMD EPYC).", "Together these used 2.5 vCPU-hours."]}}